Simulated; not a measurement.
{"formula": "SrPdZn2", "space_group": "R3m", "property": "relaxed structure and formation energy", "method": {"name": "r²SCAN", "program": "dft", "known_error": "On alloys and other crystals with few anions or none in our tests, it missed measured formation enthalpies by 0.05 eV per atom and volumes by 1.5% on average. Its competing phases and elements may have used any of our builds. Put on one zero, their energies agreed within 0.13 meV per atom in nine of ten, but about one magnetic run in fifty ended in another state."}, "notes": ["A learned potential took the relaxation's first steps, and DFT finished it. No distortion of lower symmetry was looked for, except any that an order of spins or orbitals brings, so the crystal may be unstable against one.", "The hull is built from a list of measured and predicted phases of these elements, in the same method. Most of those were relaxed by a learned potential and then loosely by DFT, which in a few left the potential's cell as it was.", "In our tests the cohesive energies of 22 transition metals missed by 0.4 eV per atom on average, and a compound carries its elements' errors in proportion.", "The states at the Fermi level are averaged over about 0.1 eV.", "A label such as Zn1 counts that element's sites, in the structure's order.", "The formation energy is relative to fcc Sr (ferromagnetic in r²SCAN, unlike the real metal; the moments lower that metal by about 8 meV per Sr atom), fcc Pd (ferromagnetic in r²SCAN, unlike the real metal; the moments lower that metal by about 10 meV per Pd atom) and hcp Zn."], "values": {"formation_energy_eV_per_atom": -0.481, "energy_above_hull_meV_per_atom": 10, "cohesive_energy_eV_per_atom": 2.69, "band_gap_eV": 0.0, "states_at_fermi_level_per_eV_per_atom": 0.47, "unenhanced_sommerfeld_coefficient_mJ_per_K2_per_mol_of_atoms": 1.11, "density_g_per_cm3": 5.98, "volume_Å3_per_atom": 22.53, "magnetic_order": "none", "dimensions_of_bonding": 3, "is_polar": true, "nearest_neighbours_Å": {"Pd–Zn": 2.55, "Zn–Zn": 2.61, "Sr–Zn": 3.07}, "neighbours": {"Sr": "10 Zn at 3.07 to 3.86 Å and 4 Pd (1 at 3.08 and 3 at 3.42 Å)", "Pd": "6 Zn (3 at 2.55 and 3 at 2.66 Å) and 4 Sr (1 at 3.08 and 3 at 3.42 Å)", "Zn1": "3 Pd at 2.55 Å, 3 Zn at 2.61 Å and 6 Sr (3 at 3.54 and 3 at 3.86 Å)", "Zn2": "3 Zn at 2.61 Å, 3 Pd at 2.66 Å and 4 Sr (1 at 3.07 and 3 at 3.43 Å)"}, "lowest_mixture_of_other_formulas": [{"formula": "SrPdZn", "space_group": "P6_3/mmc", "share_of_atoms": 0.5, "formation_energy_eV_per_atom": -0.573, "structure_is_from": "Alexandria"}, {"formula": "SrZn5", "space_group": "Pnma", "share_of_atoms": 0.25, "formation_energy_eV_per_atom": -0.26, "structure_is_from": "the Materials Project"}, {"formula": "SrPd2Zn3", "space_group": "P6/mmm", "share_of_atoms": 0.25, "formation_energy_eV_per_atom": -0.558, "structure_is_from": "OQMD"}], "energy_above_that_mixture_meV_per_atom": 10}, "structure": {"cell": {"a": 4.401, "c": 16.119}, "sites": [["Sr", "3a", 0, 0, 0], ["Pd", "3a", 0, 0, 0.1912], ["Zn", "3a", 0, 0, 0.5136], ["Zn", "3a", 0, 0, 0.8094]], "relaxed_in": "r²SCAN", "before_relaxation": {"source": "a calculated one from the Alexandria database", "space_group": "R3m", "cell": {"a": 4.444, "c": 16.217}, "sites": [["Sr", "3a", 0, 0, 0], ["Pd", "3a", 0, 0, 0.1932], ["Zn", "3a", 0, 0, 0.5152], ["Zn", "3a", 0, 0, 0.807]]}}, "notes_on_the_results": {"notes": ["Another structure of this formula, one built by analogy with a form of SrMg₂Pd, in space group Cmcm, lies 3 meV per atom above the crystal, which counts as a tie, and its volume is about 5% smaller.", "No lower state came from starting with parallel spins."]}, "run_times": {"relaxation_and_ground_state": ["The learned potential PET-MAD, first guess at the structure, which DFT may not use (4 atoms): 13 s on 4 vCPUs (AMD EPYC).", "r²SCAN single point, 4 runs (4 atoms): from 8 s (108 k-points, spin-polarised) to 13 s (432 k-points, spin-polarised, light settings) on 4 vCPUs (Intel Xeon), summing to 40 s.", "r²SCAN relaxation (4 atoms, 500 k-points, 5 steps): 21 s on 4 vCPUs (Intel Xeon).", "r²SCAN relaxation (4 atoms, 2,560 k-points, 5 steps): 23 s on 16 vCPUs (Intel Xeon).", "r²SCAN single point with band energies (4 atoms, 675 k-points, bands at 264 k-points): 25 s on 4 vCPUs (Intel Xeon).", "Together these used 13 vCPU-minutes."]}}